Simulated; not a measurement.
{"formula": "RbLiLa2S4", "space_group": "Cmcm", "property": "band gap", "method": {"name": "HSE06, without phonons or spin–orbit coupling, but for the values that name the coupling", "program": "dft", "known_error": "In our tests on 150 semiconductors to which it gave 1 to 4 eV, HSE06 missed the measured gap by 0.3 eV on average, and was up to about 1 eV too narrow in ionic ones."}, "notes": ["HSE06's band edges were sought on its k-mesh, at points where the ground state's bands lie at or near their edges, and where its own levels pointed to a narrower gap. So a place that symmetry doesn't fix is usually taken from those bands, and is only rough.", "Coordinates of k are in the reciprocal axes of the conventional cell."], "values": {"band_gap_eV": 2.83, "gap_type": "indirect", "valence_top_at": "near k = (0, 1, 0.39)", "conduction_bottom_at": "zone-boundary point k = (0, 1, 0)", "least_direct_gap_eV": 2.87, "least_direct_gap_at": "near k = (0, 1, 0.33)", "band_gap_with_spin_orbit_eV": 2.83}, "structure": {"cell": {"a": 4.244, "b": 14.132, "c": 14.402}, "sites": [["Rb", "4c", 0, 0.1061, 0.25], ["Li", "4c", 0, 0.8334, 0.25], ["La", "8f", 0, 0.3664, 0.0598], ["S", "4a", 0, 0, 0], ["S", "4c", 0, 0.4207, 0.25], ["S", "8f", 0, 0.2598, 0.61]], "relaxed_in": "r²SCAN+rVV10", "starting_structure": "a calculated one from the Alexandria database"}, "ground_state": {"method": "r²SCAN+rVV10", "program": "dft", "energy_above_hull_meV_per_atom": 5, "band_gap_eV": 2.3, "magnetic_order": "none"}, "notes_on_the_results": {"notes": ["At their nearest, the two edges' k-points lie 0.17 Å⁻¹ apart.", "Spin–orbit coupling doesn't change the gap in r²SCAN on this structure, and so is taken not to change HSE06's."]}, "run_times": {"this_property": ["HSE06 single point with band energies (16 atoms, 24 k-points, bands at 5 k-points): 12 s on 16 vCPUs (AMD EPYC).", "r²SCAN single point, 2 runs (16 atoms): 8 s (24 k-points) and 12 s (96 k-points) on 4 vCPUs (AMD EPYC).", "r²SCAN single point with band energies (16 atoms, 24 k-points, bands at 60 k-points): 13 s on 16 vCPUs (Intel Xeon).", "r²SCAN single point with band energies, 2 runs (16 atoms, 24 k-points): 11 s (bands at 19 k-points) and 16 s (bands at 9 k-points) on 4 vCPUs.", "r²SCAN+SOC single point with band energies (16 atoms, 24 k-points, with a search for the band edges over many further k-points): 10 s on 16 vCPUs (AMD EPYC).", "Together these used 12 vCPU-minutes.", "Of these, the runs added for a study of the band edges with spin–orbit coupling (methods run: r²SCAN, r²SCAN+SOC) used 9.3 vCPU-minutes.", "A calculation may also rest on runs that weren't added for it."]}}